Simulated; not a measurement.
{"formula": "La2NiRh", "space_group": "P2_1/m", "property": "Bader charges", "method": {"name": "r²SCAN, with Bader's analysis of the density", "program": "our DFT code", "known_error": "In our tests on over 100 crystals, our DFT code's and VASP's mean charges of an element differed by 0.01 e in the median, and by about 0.3 e at most, in perchlorates, where our DFT code's match a calculation with all the electrons."}, "notes": ["A Bader charge is not an oxidation state: in a salt it's usually smaller, and in an alloy it also counts how the atoms share the space.", "Our own script averages the atoms' charges, and gives any maximum of the density on a bond between two like atoms of a non-metal or metalloid to those atoms.", "Electrons between the atoms, as in an electride, count as an atom's unless the density has a maximum there."], "caution": "The crystal's structure or ground state is in some doubt; see the notes after the results.", "structure": {"cell": {"a": 6, "b": 4.161, "c": 7.875, "beta": 109.17}, "sites": [["La", "2e", 0.23, 0.25, 0.4324], ["La", "2e", 0.2289, 0.25, 0.9331], ["Ni", "2e", 0.6573, 0.25, 0.7912], ["Rh", "2e", 0.6703, 0.25, 0.2889]], "relaxed_in": "r²SCAN", "starting_structure": "a calculated one from the Alexandria database"}, "values": {"mean_charges_e": {"La": 1.22, "Ni": -1.01, "Rh": -1.44}, "mean_basin_volumes_Å3": {"La": 23.1, "Ni": 20.9, "Rh": 25.6}}, "ground_state": {"method": "r²SCAN", "program": "our DFT code", "energy_above_hull_meV_per_atom": 8, "magnetic_order": "none"}, "notes_on_the_results": {"notes": ["The remaining notes are on the crystal's structure and ground state.", "Only estimates put some other structures of this formula higher, so one may still be lower. They rest partly on a stored DFT result in our DFT code's r²SCAN+rVV10, shifted by a fit to the scale of our DFT code's r²SCAN, and partly on a structure that a learned potential relaxed, and DFT didn't."]}, "run_times": {"this_property": ["Our DFT code, r²SCAN single point with Bader charges (8 atoms, 480 k-points): 17 s on 16 vCPUs (AMD EPYC)."]}}